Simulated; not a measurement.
{"formula": "BaMn2Al9", "space_group": "P6/mmm", "property": "magnetocrystalline anisotropy and orbital moments", "method": {"name": "r²SCAN with spin–orbit coupling, in the projected form, by second variation, summed by tetrahedra", "program": "dft", "known_error": "On 20 ferromagnetic metals in our tests, given their measured structures and orders, it had the measured easy direction for 16 and the anisotropy constant within a factor of two for 10, but another order can reverse its sign. r²SCAN has no unique form for spins that can tilt. On 60 random magnets with small cells, in the DFT code but with smearing, older PAW data and coarser k-meshes, the spin–orbit part in its multicollinear form, which we trust less, differed from the projected form's by a median of 21%, and had the other sign for 6. In the projected form, second variation came within 10% of self-consistent runs for 56 of the 58 of those that had both."}, "notes": ["The anisotropy is for 0 K, and includes the dipolar energy. We haven't tested the orbital moments against measurements.", "An element's sites are numbered as they come in the structure.", "The remaining notes are on the crystal's structure and ground state.", "r²SCAN can give a metal moments that are too large, or that the real one lacks, and can choose the wrong order."], "caution": "Some of these results are doubtful; see the notes after them.", "structure": {"cell": {"a": 8.122, "c": 3.941}, "sites": [["Ba", "1a", 0, 0, 0], ["Mn", "2c", "1/3", "2/3", 0], ["Al", "3f", 0.5, 0, 0], ["Al", "6m", 0.216, 0.432, 0.5]], "relaxed_in": "r²SCAN", "starting_structure": "a calculated one from the Alexandria database"}, "values": {"anisotropy_constant_MJ_per_m3": 0.02, "anisotropy_energy_meV_per_magnetic_atom": 0.014, "easy_axis": "c", "direction_is_clear_of_the_k_point_error": true, "spin_magnetisation_T": 0.19, "orbital_moments_μB": {"spins along c": {"Ba": 0.0, "Mn": 0.018}, "spins along a": {"Ba": -0.002, "Mn": 0.019}}}, "ground_state": {"method": "r²SCAN", "program": "dft", "energy_above_hull_meV_per_atom": 38, "magnetic_order": "ferromagnetic"}, "notes_on_the_results": {"notes": ["Spin–orbit coupling is added to the collinear state by second variation. In r²SCAN the spin moments within atomic spheres are Ba −0.04, Mn 1.95, Al1 −0.05 μB.", "The easy axis is c. Spins at right angles to it, along a, cost 0.0137 meV per magnetic atom more, so K = 0.0196 MJ/m³, to within about 0.0051 from the k-points and how they are summed.", "In meV per magnetic atom, the energy along a less that along c is made of +0.0056 from spin–orbit coupling in second variation with smearing, −0.0014 from removing the smearing and +0.0096 from the dipolar fields between the atoms (without a sample's shape). Half the change in each element's spin–orbit energy is Ba −0.0102, Mn +0.0244, Al −0.0076. That splits what two elements cause together equally between them, and would add up to the first part if second order were exact.", "Orbital moments are means over a site's atoms, projected on orthogonalised (Löwdin) atomic orbitals, in second variation, and positive where parallel to the atom's spin.", "The anisotropy field 2|K|/M would be 0.257 T and the hardness 0.82, but no field, magnetic hardness or energy product is given as a value where μ₀M is under 0.2 T.", "The elements' parts nearly cancel, so second variation may be far off a self-consistent result.", "The dipolar part is summed over the spin density of the run without spin–orbit coupling. It leaves out each atom's field on itself, taking an atom to be all the points that lie nearest to it. With touching spheres as the atoms, it would be +0.0124 meV per magnetic atom, in place of +0.0096.", "In its projected form, r²SCAN sees the spin density only along the direction that is being tested, so a tilt of the spins away from that direction has no exchange field.", "The finest k-mesh has 2,000 points. The directions' energies are summed on it by tetrahedra, which have no smearing but converge more slowly with the k-mesh. The density, the spin and orbital moments and the elements' shares have a Gaussian smearing of 0.1 eV. The PAW data and the cutoff, of 528 eV, are the defaults of the DFT code."]}, "run_times": {"this_property": ["r²SCAN single point (12 atoms, 250 k-points, spin-polarised): 24 s on 4 vCPUs (Intel Xeon).", "NumPy and SciPy, dipolar sum over the spin density: 10 s on 4 vCPUs (Intel Xeon).", "r²SCAN single point with force-theorem magnetic anisotropy, continued from the converged state (12 atoms, 250 k-points, 2,000-point k-mesh for the non-self-consistent bands, spin-polarised): 2.8 min on 4 vCPUs (Intel Xeon).", "Together these used 13 vCPU-minutes."]}}